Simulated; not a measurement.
{"series": "H in the O vacancy → the vacancy + H on a nearby anion, in a cell of charge +1, at the vacancy that O121 leaves in a stack of orthorhombic HfO₂(100) on amorphous SiO₂, and in stacks of the same bonding, by the share of Zr among Hf and Zr", "what_changes": "the share of Zr among Hf and Zr", "about": "These values are gathered from the members' own records, and the series may have further members that aren't given here. A pair of members is compared in the methods that have both. The methods disagree on it if two put it in opposite orders, each by more than any stated margin, and it's otherwise too close to tell if one is within that margin. Signs are counted likewise. A percentage is null where the mean size is within the margin. Agreement between methods doesn't show that they're right.", "quantities": [{"quantity": "the barrier from the start, in eV", "methods_and_checks": ["Plane-wave PAW DFT, with waves that fade out about a cutoff of 510 eV and end at 561, the one k-point (¼, ¼, ¼) and 0.01 eV of Gaussian smearing. A learned potential proposed each route, and r²SCAN and HSE06 each relaxed its ends and its elastic band, unless a member's note says otherwise. The other hybrids are single points on HSE06's path, and the other functionals on r²SCAN's. Each member has its own lowest route, so the partner atoms can differ, as well as what the series changes. A route has a start and an end. Each is this route's own local minimum, with the reactants or the products side by side, and their lowest form can lie well under it. Against 10 measured activation energies of H₂'s reaction with dangling bonds and of the H's loss, with zero-point terms, HSE06 was 0.35 eV off on average (16% of their size). That missed our marks, but beat predicting no change between like cases. The others' mean misses were: HISS 0.36 eV (17%), r²SCAN 0.39 eV (18%). At the Si and Ge of a channel, its barriers counted from H₂ in the gas were on average 0.33 eV too low (21%), and its energies to free an H atom 0.48 eV too high (18%). Some of the measured barriers count from H₂ dissolved in the oxide, which could move that first error by 0.1 eV (6%) either way. Those are all in Si, SiGe, SiC or SiO₂, and no other material's, passivant's or step's energy was checked."], "members": [{"member": "0%: a vacancy of O, with orthorhombic HfO₂", "HSE06": 3.09, "HISS": 3.31, "r²SCAN": 3.15}, {"member": "50%: a vacancy of O, with orthorhombic Hf₀.₅Zr₀.₅O₂", "HSE06": 3.01, "HISS": 3.24, "r²SCAN": 3.06}], "agreement": {"margin": 0.05, "all methods": {"on_each_member's_sign": {"agree": 2, "disagree": 0}, "on_each_pair's_order": {"agree": 1, "disagree": 0}}, "HISS against HSE06": {"on_each_member's_sign": {"agree": 2, "disagree": 0}, "on_each_pair's_order": {"agree": 1, "disagree": 0}, "mean_difference": 0.225, "mean_absolute_difference_as_percent_of_the_mean_size": 7.4, "mean_absolute_difference_in_changes_between_members_as_percent_of_their_mean_size": 12.5}, "r²SCAN against HSE06": {"on_each_member's_sign": {"agree": 2, "disagree": 0}, "on_each_pair's_order": {"agree": 1, "disagree": 0}, "mean_difference": 0.055, "mean_absolute_difference_as_percent_of_the_mean_size": 1.8, "mean_absolute_difference_in_changes_between_members_as_percent_of_their_mean_size": 12.5}}}, {"quantity": "the reverse barrier, in eV", "methods_and_checks": ["Plane-wave PAW DFT, with waves that fade out about a cutoff of 510 eV and end at 561, the one k-point (¼, ¼, ¼) and 0.01 eV of Gaussian smearing. A learned potential proposed each route, and r²SCAN and HSE06 each relaxed its ends and its elastic band, unless a member's note says otherwise. The other hybrids are single points on HSE06's path, and the other functionals on r²SCAN's. Each member has its own lowest route, so the partner atoms can differ, as well as what the series changes. A route has a start and an end. Each is this route's own local minimum, with the reactants or the products side by side, and their lowest form can lie well under it. Against 10 measured activation energies of H₂'s reaction with dangling bonds and of the H's loss, with zero-point terms, HSE06 was 0.35 eV off on average (16% of their size). That missed our marks, but beat predicting no change between like cases. The others' mean misses were: HISS 0.36 eV (17%), r²SCAN 0.39 eV (18%). At the Si and Ge of a channel, its barriers counted from H₂ in the gas were on average 0.33 eV too low (21%), and its energies to free an H atom 0.48 eV too high (18%). Some of the measured barriers count from H₂ dissolved in the oxide, which could move that first error by 0.1 eV (6%) either way. Those are all in Si, SiGe, SiC or SiO₂, and no other material's, passivant's or step's energy was checked."], "members": [{"member": "0%: a vacancy of O, with orthorhombic HfO₂", "HSE06": 0.31, "HISS": 0.37, "r²SCAN": 0.24}, {"member": "50%: a vacancy of O, with orthorhombic Hf₀.₅Zr₀.₅O₂", "HSE06": 0.34, "HISS": 0.41, "r²SCAN": 0.28}], "agreement": {"margin": 0.05, "all methods": {"on_each_member's_sign": {"agree": 2, "disagree": 0}, "on_each_pair's_order": {"agree": 0, "disagree": 0, "too_close_to_tell": 1}}, "HISS against HSE06": {"on_each_member's_sign": {"agree": 2, "disagree": 0}, "on_each_pair's_order": {"agree": 0, "disagree": 0, "too_close_to_tell": 1}, "mean_difference": 0.065, "mean_absolute_difference_as_percent_of_the_mean_size": 20.0, "mean_absolute_difference_in_changes_between_members_as_percent_of_their_mean_size": null}, "r²SCAN against HSE06": {"on_each_member's_sign": {"agree": 2, "disagree": 0}, "on_each_pair's_order": {"agree": 0, "disagree": 0, "too_close_to_tell": 1}, "mean_difference": -0.065, "mean_absolute_difference_as_percent_of_the_mean_size": 20.0, "mean_absolute_difference_in_changes_between_members_as_percent_of_their_mean_size": null}}}, {"quantity": "the reaction energy, in eV", "methods_and_checks": ["Plane-wave PAW DFT, with waves that fade out about a cutoff of 510 eV and end at 561, the one k-point (¼, ¼, ¼) and 0.01 eV of Gaussian smearing. A learned potential proposed each route, and r²SCAN and HSE06 each relaxed its ends and its elastic band, unless a member's note says otherwise. The other hybrids are single points on HSE06's path, and the other functionals on r²SCAN's. Each member has its own lowest route, so the partner atoms can differ, as well as what the series changes. A route has a start and an end. Each is this route's own local minimum, with the reactants or the products side by side, and their lowest form can lie well under it. Against 10 measured activation energies of H₂'s reaction with dangling bonds and of the H's loss, with zero-point terms, HSE06 was 0.35 eV off on average (16% of their size). That missed our marks, but beat predicting no change between like cases. The others' mean misses were: HISS 0.36 eV (17%), r²SCAN 0.39 eV (18%). At the Si and Ge of a channel, its barriers counted from H₂ in the gas were on average 0.33 eV too low (21%), and its energies to free an H atom 0.48 eV too high (18%). Some of the measured barriers count from H₂ dissolved in the oxide, which could move that first error by 0.1 eV (6%) either way. Those are all in Si, SiGe, SiC or SiO₂, and no other material's, passivant's or step's energy was checked."], "members": [{"member": "0%: a vacancy of O, with orthorhombic HfO₂", "HSE06": 2.78, "HISS": 2.94, "r²SCAN": 2.91}, {"member": "50%: a vacancy of O, with orthorhombic Hf₀.₅Zr₀.₅O₂", "HSE06": 2.67, "HISS": 2.84, "r²SCAN": 2.78}], "agreement": {"margin": 0.05, "all methods": {"on_each_member's_sign": {"agree": 2, "disagree": 0}, "on_each_pair's_order": {"agree": 1, "disagree": 0}}, "HISS against HSE06": {"on_each_member's_sign": {"agree": 2, "disagree": 0}, "on_each_pair's_order": {"agree": 1, "disagree": 0}, "mean_difference": 0.165, "mean_absolute_difference_as_percent_of_the_mean_size": 6.1, "mean_absolute_difference_in_changes_between_members_as_percent_of_their_mean_size": 9.1}, "r²SCAN against HSE06": {"on_each_member's_sign": {"agree": 2, "disagree": 0}, "on_each_pair's_order": {"agree": 1, "disagree": 0}, "mean_difference": 0.12, "mean_absolute_difference_as_percent_of_the_mean_size": 4.4, "mean_absolute_difference_in_changes_between_members_as_percent_of_their_mean_size": 18.2}}}]}